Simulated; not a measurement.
{"formula": "Mg2Ga2Te5", "space_group": "P-3m1", "property": "one free layer's structure and bands, and the energy to peel it off the crystal", "method": {"name": "r²SCAN+rVV10, with HSE06 for the gap that is marked so", "program": "dft", "known_error": "In our tests its exfoliation energies lay within the wide scatter of measurements for three crystals and 35% under the one measurement for a fourth, the gaps of 11 monolayers were on average a fifth narrower than tunnelling spectra give on a substrate (which itself narrows them), and the ionisation energies of three dichalcogenides were within 0.15 eV of the usual values on a substrate, so that with the narrow gaps their affinities came out 0.4 to 0.6 eV too large, while wide-gap BN's ionisation energy was 1.5 eV too small. Those tests were all without HSE06."}, "notes": ["The layer's other figures leave out spin–orbit coupling.", "The shortest contact between the crystal's layers is Te–Te.", "The layer was relaxed with about 14 Å of vacuum between its images, keeping its symmetry, and wasn't tested for distortions or unstable vibrations. Its cell is converged to about 0.3% by its stress, with any steps made between relaxations in fixed cells.", "The space group and the ground state are the bulk crystal's, as are the sizes of the errors in the later notes, though their warnings about the method hold for the layer too.", "The remaining notes are on the crystal's structure and ground state.", "The ground state's two gaps alone don't show whether spin–orbit coupling has inverted the bands.", "With spin–orbit coupling a gap in r²SCAN+rVV10 is usually too narrow, unless the bands are inverted, so it needn't be nearer the real one than the gap without."], "caution": "Some of these results are doubtful; see the notes after them.", "values": {"exfoliation_energy_meV_per_Å2": 15.3, "exfoliation_energy_meV_per_atom": 26, "layer_band_gap_eV": 0.63, "layer_gap_is_direct": null, "layer_least_direct_gap_eV": 0.63, "layer_least_direct_gap_at": "Γ", "layer_band_gap_hse06_eV": 0.95, "layer_band_gap_with_spin_orbit_eV": 0.39, "layer_ionisation_energy_eV": 4.73, "layer_electron_affinity_eV": 4.1, "layer_magnetic_order": "none", "layer_thickness_between_outermost_nuclei_Å": 13.87, "layer_strain_when_freed_percent": 0.0, "layer_spacing_in_the_crystal_Å": 17.34, "shortest_contact_between_layers_Å": 4.24}, "structure": {"free_layer": {"layer_group_in_its_standard_setting": "p-3m1", "cell": {"a": 4.216, "b": 4.216, "gamma": 120.0}, "columns": ["element", "x", "y", "height_Å"], "atoms": [["Mg", 0.3333, 0.6667, -1.735], ["Mg", 0.6667, 0.3333, 1.735], ["Ga", 0.6667, 0.3333, -5.753], ["Ga", 0.3333, 0.6667, 5.753], ["Te", 0.3333, 0.6667, -6.934], ["Te", 0.6667, 0.3333, -3.226], ["Te", 0.0, 0.0, 0.0], ["Te", 0.3333, 0.6667, 3.226], ["Te", 0.6667, 0.3333, 6.934]], "relaxed_in": "r²SCAN+rVV10"}, "bulk_crystal": {"cell": {"a": 4.216, "c": 17.342}, "sites": [["Mg", "2d", "1/3", "2/3", 0.1], ["Ga", "2d", "1/3", "2/3", 0.6683], ["Te", "1a", 0, 0, 0], ["Te", "2d", "1/3", "2/3", 0.3998], ["Te", "2d", "1/3", "2/3", 0.814]], "relaxed_in": "r²SCAN+rVV10", "starting_structure": "a calculated one, made by putting other elements into a structure from the Materials Project or the Crystallography Open Database and relaxing it with the learned potential PET-OMat"}}, "ground_state": {"method": "r²SCAN+rVV10", "program": "dft", "energy_above_hull_meV_per_atom": 26, "magnetic_order": "none"}, "notes_on_the_results": {"notes": ["The layer's gap comes out indirect, with its valence top at a point 0.2 of the way from Γ to M and its conduction bottom at Γ, but by under 0.1 eV, too little for the method to settle.", "In HSE06, by the DFT code, at the same positions and without spin–orbit coupling, the layer's gap is 0.95 eV, direct or nearly so. The crystal's gap in HSE06 is 0.76 eV.", "In the DFT code's r²SCAN+rVV10, the layer's gap is 0.39 eV with spin–orbit coupling and 0.63 eV without.", "The remaining notes are on the crystal's structure and ground state.", "In r²SCAN+rVV10, a gap as narrow as this crystal's is often half the real one, or less."]}, "run_times": {"this_property": ["r²SCAN+rVV10 single point, 6 runs (9 atoms): from 9 s (36 k-points, cell with vacuum) to 27 s (192 k-points) on 4 vCPUs (AMD EPYC), summing to 1.8 min.", "r²SCAN+rVV10 single point (9 atoms, 192 k-points): 10 s on 16 vCPUs (AMD EPYC).", "r²SCAN+rVV10 relaxation in a fixed cell, 2 runs (9 atoms, 64 k-points, cell with vacuum): 6 s (5 steps) and 8 s (2 steps) on 16 vCPUs (AMD EPYC).", "r²SCAN+rVV10 single point with band energies, 2 runs (9 atoms, 64 k-points, bands at 52 k-points, cell with vacuum): 8 to 11 s each on 16 vCPUs (AMD EPYC).", "r²SCAN+rVV10 single point with band energies, 2 runs (9 atoms, 64 k-points, bands at 19 k-points, cell with vacuum): 13 to 20 s each on 4 vCPUs (AMD EPYC).", "HSE06 single point with band energies, 2 runs (9 atoms): 37 s (49 k-points, bands at 3 k-points, cell with vacuum) and 38 s (98 k-points, bands at 2 k-points) on 16 vCPUs (AMD EPYC).", "r²SCAN+rVV10+SOC single point with band energies, 2 runs (9 atoms, 36 k-points, cell with vacuum): 15 s (bands at 8 k-points) and 15 s (with a search for the band edges over many further k-points) on 16 vCPUs (AMD EPYC).", "Together these used 49 vCPU-minutes."]}}